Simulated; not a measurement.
{"formula": "NaNb2O4(AsO4)", "space_group": "P2_1/c", "property": "effective masses", "method": {"name": "r²SCAN without spin–orbit coupling or phonons, as the bare bands' conductivity masses, averaged over each edge's carriers at 300 K", "program": "The DFT code and BoltzTraP2 26.3.1"}, "notes": ["A carrier's mass is the harmonic mean over directions.", "The distance to the next band is the least at one k-point, among the states within 0.1 eV of the edge.", "Values are capped at 50 mₑ. A heavier mass is only rough, and the interpolation's noise can make it far too light.", "Coordinates of k are in the reciprocal axes of the conventional cell.", "The remaining notes are on the crystal's structure and ground state.", "In a wide-gap oxide of Ti, V, Nb, Ta, Mo or W, the gap in r²SCAN is typically 0 to 15% below the measured edge of absorption, by our tests."], "caution": "Some of these results are doubtful; see the notes after them.", "values": {"electron_mass_mₑ": 5.2, "electron_masses_by_direction_mₑ": {"at 19° from a": 2.7, "at 19° from the normal to the ab plane": 6.9, "along b": 16}, "electron_density_of_states_mass_mₑ": 6.7, "effective_density_of_conduction_states_at_300_K_per_cm3": 4.4e+20, "conduction_bottom_at": "near k = (0.1, 0.03, 0.22)", "distance_to_the_next_conduction_band_eV": 0.0, "hole_mass_mₑ": 7.1, "hole_masses_by_direction_mₑ": {"along a": 2.8, "along b": 16, "normal to the ab plane": "over 50"}, "hole_density_of_states_mass_mₑ": 8.5, "effective_density_of_valence_states_at_300_K_per_cm3": 6.2e+20, "valence_top_at": "zone-boundary point k = (0, 0.5, 0)", "distance_to_the_next_valence_band_eV": 0.0}, "structure": {"cell": {"a": 4.904, "b": 8.568, "c": 15.104, "beta": 100.26}, "sites": [["Na", "4e", 0.0379, 0.0213, 0.1185], ["Nb", "4e", 0.0434, 0.0725, 0.6397], ["Nb", "4e", 0.4457, 0.2085, 0.4812], ["As", "4e", 0.3913, 0.7382, 0.2338], ["O", "4e", 0.1538, 0.1088, 0.3904], ["O", "4e", 0.1762, 0.6218, 0.7578], ["O", "4e", 0.199, 0.716, 0.9326], ["O", "4e", 0.2728, 0.5565, 0.2462], ["O", "4e", 0.2716, 0.123, 0.0033], ["O", "4e", 0.2939, 0.2434, 0.2014], ["O", "4e", 0.3116, 0.0478, 0.562], ["O", "4e", 0.395, 0.7172, 0.6243]], "relaxed_in": "r²SCAN", "starting_structure": "a calculated one from the Materials Project"}, "ground_state": {"method": "r²SCAN", "program": "dft", "energy_above_hull_meV_per_atom": 0, "magnetic_order": "none"}, "notes_on_the_results": {"notes": ["Holes, whose edge lies at the zone-boundary point k = (0, 0.5, 0): 2.84 mₑ along a, 16.4 along b and 110 normal to the ab plane, with a harmonic mean of 7.11. Their density-of-states mass, with all bands and valleys, is 8.46 mₑ. Two bands meet at the edge, to within 5 meV."], "on_the_method": {"known_error": "We have no test on bands as narrow as its electrons' and holes', whose masses depend strongly on the functional, and whose real carriers often hop as small polarons."}}, "run_times": {"this_property": ["r²SCAN single point with band energies, 7 runs (48 atoms, 16 k-points): from 9 s (bands at 1 k-point) to 2.9 min (bands at 320 k-points) on 16 vCPUs, summing to 6.9 min.", "BoltzTraP2, band interpolation and Boltzmann transport (48 atoms, 12 bands, 445 irreducible k-points): 12 s on 4 vCPUs (AMD EPYC).", "Together these used 1.9 vCPU-hours."]}}